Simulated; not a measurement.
{"formula": "CdSnSbP", "space_group": "Cc", "property": "lattice thermal conductivity", "of": {"temperature_K": 300}, "method": {"name": "the phonons' Boltzmann equation with three-phonon, four-phonon and isotope scattering, and wave-like tunnelling between branches, on forces from r²SCAN+rVV10", "program": "The DFT code, phono3py 4.13 and FourPhonon 1.3, with our own scripts for the force constants", "known_error": "In our test of r²SCAN near 300 K on 44 crystals that are bonded in three dimensions, it lay typically 13% above single crystals' measured values and 50% above polycrystals', and one in ten was off by a factor of 2."}, "notes": ["Sb and P are ordered here on sites with like surroundings, over which a real sample may mix them at random. The conductivity is the ordered model's. Scattering by disorder is left out, so the disordered alloy's may be several times lower, above all where it mixes unlike masses.", "The conductivity is a mean over directions, for the perfect lattice as it is at 0 K, whether or not that survives to this temperature.", "The force constants were fitted to the forces in 178 randomly displaced supercells, without the long-range forces of Born charges, for which the crystal's gap in r²SCAN+rVV10 is too narrow.", "The strongest bonds set the cubic forces' share, which says little of a loosely held atom.", "The carriers' medians are weighted by the heat that each mode carries, and that of the free path needn't be the product of the other two. These medians follow whichever modes still carry the heat, so more scattering can raise them.", "Branches are counted from the lowest at each wavevector.", "The phonons' mesh has 1,458 wavevectors, and a listed mode's share of the heat is that of all its equivalent wavevectors together. The modes nearest Γ also stand for the longer waves that the mesh misses, so their shares, and those of the lowest frequencies, depend on the mesh.", "Tunnelling between branches is in the conductivity, and is left out of the shares of the heat and of the medians.", "The grains' walls are taken to scatter every phonon. The values by axis within one grain have the bulk crystal's tunnelling.", "Wavevectors q are in the reciprocal axes of the conventional cell. After ≡ comes the shortest equivalent one.", "The values leave out spin–orbit coupling."], "caution": "The crystal's structure or ground state is in some doubt; see the notes after the results.", "values": {"conductivity_W_per_m_K": 6.2, "conductivity_by_axis_W_per_m_K": {"a": 6.2, "b": 5.9, "c": 6.2}, "principal_conductivities_W_per_m_K": [5.9, 6.1, 6.7], "isotopically_pure_conductivity_W_per_m_K": 6.3, "conductivity_in_100_nm_grains_W_per_m_K": 2.6, "conductivity_by_axis_within_one_100_nm_grain_W_per_m_K": {"a": 2.7, "b": 2.6, "c": 2.5}, "frequency_below_which_heat_is_carried_in_100_nm_grains_cm-1": {"50%": 45, "90%": 99}, "percent_of_heat_by_the_lowest_three_branches_in_100_nm_grains": 50, "lattice_thermal_diffusivity_mm2_per_s": 4.7, "isochoric_heat_capacity_MJ_per_m3_K": 1.32, "heat_carriers": {"median_free_path_nm": 220, "median_speed_km_per_s": 2.0, "median_lifetime_ps": 100, "percent_of_heat_capacity_that_carries_half_the_heat": 0.44}, "frequency_below_which_heat_is_carried_cm-1": {"50%": 27, "90%": 70}, "percent_of_heat_by_frequency_cm-1": {"0 to 20": 29, "20 to 30": 30, "30 to 40": 13, "40 to 50": 8, "50 to 60": 6, "60 to 70": 4, "70 to 80": 2, "80 to 90": 2, "90 to 100": 2, "over 100": 4}, "percent_of_heat_by_branch": {"1": 27, "2": 25, "3": 24, "4": 3, "5": 4, "6": 3, "7 to 24": 14}, "modes_that_carry_the_most_heat": [{"branch": 3, "at": "q = (1/9, 1/9, 0)", "equivalent_wavevectors": 4, "frequency_cm-1": 27, "speed_km_per_s": 3.9, "lifetime_ps": 180, "percent_of_heat": 3.4}, {"branch": 3, "at": "q = (1/9, 0, 0)", "equivalent_wavevectors": 2, "frequency_cm-1": 22, "speed_km_per_s": 4.2, "lifetime_ps": 240, "percent_of_heat": 3.1}, {"branch": 3, "at": "q = (1/9, 1/9, −1/9)", "equivalent_wavevectors": 4, "frequency_cm-1": 27, "speed_km_per_s": 3.8, "lifetime_ps": 170, "percent_of_heat": 3.1}, {"branch": 1, "at": "q = (1/9, 1/9, 0)", "equivalent_wavevectors": 4, "frequency_cm-1": 13, "speed_km_per_s": 2.3, "lifetime_ps": 360, "percent_of_heat": 2.4}, {"branch": 3, "at": "q = (0, 1/9, 0)", "equivalent_wavevectors": 2, "frequency_cm-1": 17, "speed_km_per_s": 4.0, "lifetime_ps": 220, "percent_of_heat": 2.2}, {"branch": 3, "at": "q = (0, 0, 1/9)", "equivalent_wavevectors": 2, "frequency_cm-1": 22, "speed_km_per_s": 3.6, "lifetime_ps": 210, "percent_of_heat": 2.1}, {"branch": 3, "at": "q = (1/9, 0, −1/9)", "equivalent_wavevectors": 2, "frequency_cm-1": 22, "speed_km_per_s": 4.1, "lifetime_ps": 160, "percent_of_heat": 2.0}, {"branch": 1, "at": "q = (1/9, 1/9, −1/9)", "equivalent_wavevectors": 4, "frequency_cm-1": 12, "speed_km_per_s": 2.3, "lifetime_ps": 290, "percent_of_heat": 1.9}], "heat_capacity_weighted_anharmonic_linewidth_percent_of_frequency": 1.1, "cubic_forces_at_classical_thermal_displacements_percent_of_harmonic": 19, "four_phonon_percent_of_heat_carrying_phonons_scattering": 15, "tunnelling_percent_of_conductivity": 1}, "structure": {"cell": {"a": 8.801, "b": 8.81, "c": 7.432, "beta": 125.24}, "sites": [["Cd", "4a", 0, 0.1485, 0], ["Sn", "4a", 0.0355, 0.3877, 0.5012], ["Sb", "4a", 0.1457, 0.121, 0.7504], ["P", "4a", 0.1446, 0.3806, 0.251]], "relaxed_in": "r²SCAN+rVV10", "starting_structure": "a calculated one from the Open Quantum Materials Database"}, "ground_state": {"method": "r²SCAN+rVV10", "program": "dft", "energy_above_hull_meV_per_atom": 20, "magnetic_order": "none"}, "notes_on_the_results": {"notes": ["The direction of the lowest principal value lies along b.", "The conductivity would be 19% higher without four-phonon scattering, and 1% lower in the relaxation-time approximation.", "Our own correction for the longest sound waves, which phono3py's mesh samples poorly, gives 15% of the conductivity.", "By the fitted force constants, the lowest optical mode at Γ is 42 cm⁻¹, moving the atoms mostly along a, with 52% of its kinetic energy on Cd, 32% on Sb and 13% on Sn; and the lowest mode of the waves that double the cell, at the zone-boundary point q = (1, 0, 0) ≡ (0, 1, 0), is 35 cm⁻¹, with 52% of its kinetic energy on Cd, 36% on Sb and 10% on Sn. Under 40 cm⁻¹ the fit can be off by tens of cm⁻¹, and can hide a weak instability.", "A separate calculation of its harmonic spectrum, by frozen waves, found no imaginary mode at its own wavevectors.", "The remaining notes are on the crystal's structure and ground state.", "In r²SCAN+rVV10, a gap as narrow as this crystal's is often half the real one, or less."]}, "run_times": {"this_property": ["Drawing of randomly displaced supercells: 1 s on 4 vCPUs (AMD EPYC).", "r²SCAN+rVV10 single point, 182 runs: from 14 s (32 atoms, 16 k-points) to 71 s (40 atoms, 60 k-points) on 16 vCPUs (AMD EPYC), summing to 83 min.", "phono3py and FourPhonon, phonon Boltzmann transport with three-phonon scattering and randomly sampled four-phonon processes, after a fit of force constants to given forces (8 atoms, 1,458 three-phonon q-points): 4.9 min on 16 vCPUs (AMD EPYC).", "Together these used 23 vCPU-hours."]}}